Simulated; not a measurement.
{"formula": "CoPtS4", "space_group": "P2/m", "property": "relaxed structure and formation energy", "method": {"name": "r²SCAN+rVV10", "program": "dft", "known_error": "On layered crystals in our tests, it missed measured formation enthalpies by 0.08 eV per atom and volumes by 1.9% on average. Its competing phases and elements may have used any of our builds. Put on one zero, their energies agreed within 0.13 meV per atom in nine of ten, but about one magnetic run in fifty ended in another state."}, "notes": ["A learned potential took the relaxation's first steps, and DFT finished it. No distortion of lower symmetry was looked for, except any that an order of spins or orbitals brings, so the crystal may be unstable against one.", "The values with spin–orbit coupling rest on a further run, with no atom moved. All the others leave it out.", "The hull is built from a list of measured and predicted phases of these elements, in the same method. Most of those were relaxed by a learned potential and then loosely by DFT, which in a few left the potential's cell as it was.", "In our tests the cohesive energies of 22 transition metals missed by 0.4 eV per atom on average, and a compound carries its elements' errors in proportion.", "The states at the Fermi level are averaged over about 0.1 eV.", "A label such as S1 counts that element's sites, in the structure's order.", "Our list of phases has no other structure of this formula, so none was compared."], "values": {"formation_energy_eV_per_atom": -0.404, "energy_above_hull_meV_per_atom": 69, "cohesive_energy_eV_per_atom": 4.31, "band_gap_eV": 0.0, "states_at_fermi_level_per_eV_per_atom": 0.24, "unenhanced_sommerfeld_coefficient_mJ_per_K2_per_mol_of_atoms": 0.57, "density_g_per_cm3": 6.48, "volume_Å3_per_atom": 16.32, "magnetic_order": "none", "formation_energy_with_spin_orbit_eV_per_atom": -0.406, "band_gap_with_spin_orbit_eV": 0.0, "states_at_fermi_level_with_spin_orbit_per_eV_per_atom": 0.24, "dimensions_of_bonding": 2, "is_polar": false, "nearest_neighbours_Å": {"Co–S": 2.25, "Pt–S": 2.37}, "neighbours": {"Co": "6 S (2 at 2.25 and 4 at 2.26 Å) [CoS₆ octahedron, angles 81 to 99°]", "Pt": "6 S (4 at 2.37 and 2 at 2.38 Å) [PtS₆ octahedron, angles 81 to 99°]", "S1": "1 Co at 2.25 Å and 2 Pt at 2.37 Å", "S2": "2 Co at 2.26 Å and 1 Pt at 2.38 Å"}, "shortest_distances_of_other_pairs_Å": {"Co–Co": 3.45, "Pt–Pt": 3.45, "Co–Pt": 3.45}, "lowest_mixture_of_other_formulas": [{"formula": "CoS2", "space_group": "Pa-3", "share_of_atoms": 0.5, "formation_energy_eV_per_atom": -0.504, "structure_is_from": "the Materials Project"}, {"formula": "PtS2", "space_group": "P-3m1", "share_of_atoms": 0.5, "formation_energy_eV_per_atom": -0.444, "structure_is_from": "the Materials Project"}], "energy_above_that_mixture_meV_per_atom": 69}, "structure": {"cell": {"a": 4.75, "b": 3.446, "c": 5.982, "beta": 90.49}, "sites": [["Co", "1a", 0, 0, 0], ["Pt", "1f", 0, 0.5, 0.5], ["S", "2m", 0.2534, 0, 0.319], ["S", "2n", 0.2416, 0.5, 0.8504]], "relaxed_in": "r²SCAN+rVV10", "before_relaxation": {"source": "a calculated one from the Alexandria database", "space_group": "P2/m", "cell": {"a": 4.857, "b": 3.482, "c": 6.045, "beta": 90.67}, "sites": [["Co", "1a", 0, 0, 0], ["Pt", "1f", 0, 0.5, 0.5], ["S", "2m", 0.2465, 0, 0.3185], ["S", "2n", 0.2344, 0.5, 0.8521]]}}, "notes_on_the_results": {"notes": ["Through its 6 S, Co shares edges with 2 Co and 4 Pt. Through its 6 S, Pt shares edges with 4 Co and 2 Pt.", "The strongest bonds, judged by their lengths, form layers, and the shortest contact between those is S–S at 3.03 Å.", "The formation energy is relative to ferromagnetic fcc Co (lower in r²SCAN+rVV10 than its usual form), fcc Pt and orthorhombic S₈.", "No lower state came from starting with parallel or opposed spins."]}, "run_times": {"relaxation_and_ground_state": ["The learned potential PET-OMat, first guess at the structure, which DFT may not use (6 atoms): 12 s on 4 vCPUs (AMD EPYC).", "r²SCAN+rVV10 single point, 9 runs (6 atoms): from 8 s (300 k-points, light settings) to 17 s (280 k-points, spin-polarised, light settings) on 4 vCPUs (AMD EPYC), summing to 1.9 min.", "r²SCAN+rVV10 single point, 8 runs (12 atoms, spin-polarised, light settings): from 8 s (160 k-points) to 20 s (140 k-points) on 16 vCPUs, summing to 88 s.", "r²SCAN+rVV10 relaxation, 2 runs (6 atoms): 10 s (360 k-points, 7 steps) and 18 s (880 k-points, 6 steps) on 16 vCPUs (AMD EPYC).", "r²SCAN+rVV10 single point with band energies (6 atoms, 450 k-points, bands at 598 k-points): 8 s on 16 vCPUs (AMD EPYC).", "r²SCAN+rVV10 single point with density of states (6 atoms, 200 k-points, 1,600-point k-mesh for the density of states): 6 s on 16 vCPUs (AMD EPYC).", "r²SCAN+rVV10+SOC single point with density of states (6 atoms, 200 k-points, 1,600-point k-mesh for the density of states): 29 s on 16 vCPUs (AMD EPYC).", "Together these used 51 vCPU-minutes."]}}